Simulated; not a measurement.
{"formula": "Mn4Co5Ga", "space_group": "P4/mmm", "property": "Bader charges", "method": {"name": "r²SCAN, with Bader's analysis of the density", "program": "our DFT code", "known_error": "In our tests on over 100 crystals, our DFT code's and VASP's mean charges of an element differed by 0.01 e in the median, and by about 0.3 e at most, in perchlorates, where our DFT code's match a calculation with all the electrons."}, "notes": ["Sites are numbered by element in the order of the structure's list, and are given only where an element's atoms differ by 0.05 e or more.", "A Bader charge is not an oxidation state: in a salt it's usually smaller, and in an alloy it also counts how the atoms share the space.", "Our own script averages the atoms' charges, and gives any maximum of the density on a bond between two like atoms of a non-metal or metalloid to those atoms.", "Electrons between the atoms, as in an electride, count as an atom's unless the density has a maximum there.", "The remaining notes are on the crystal's structure and ground state.", "r²SCAN puts the magnetic metals Cr, Fe and Co too low in energy beside many of their compounds, so one that has been made can seem unstable, most of all where that element is among its competing phases.", "r²SCAN can give a metal moments that are too large, or that the real one lacks, and can choose the wrong order.", "r²SCAN's large moments on Mn made several metals' volumes over 5% too large in our tests."], "values": {"mean_charges_e": {"Mn": 0.49, "Co": -0.44, "Ga": 0.2}, "charges_of_unlike_sites_e": {"Co1": -0.48, "Co2": -0.47, "Co3": -0.38}, "mean_basin_volumes_Å3": {"Mn": 10.6, "Co": 12.4, "Ga": 11.7}}, "structure": {"cell": {"a": 2.862, "c": 14.148}, "sites": [["Mn", "2g", 0, 0, 0.0998], ["Mn", "2g", 0, 0, 0.2993], ["Co", "1c", 0.5, 0.5, 0], ["Co", "2h", 0.5, 0.5, 0.1993], ["Co", "2h", 0.5, 0.5, 0.4002], ["Ga", "1b", 0, 0, 0.5]], "relaxed_in": "r²SCAN", "starting_structure": "a calculated one from the Alexandria database"}, "ground_state": {"method": "r²SCAN", "program": "our DFT code", "energy_above_hull_meV_per_atom": 60, "magnetic_order": "antiferromagnetic"}, "run_times": {"this_property": ["Our DFT code, r²SCAN single point with Bader charges (20 atoms, 392 k-points, spin-polarised): 50 s on 16 vCPUs (AMD EPYC)."]}}